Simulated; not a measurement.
{"property": "XPS core-level shifts at a defect", "host": "zinc-blende GaP", "formula": "GaP", "space_group": "F-43m", "defect": "Mg on a site of Ga next to Si on a site of Ga", "symbol": "Mg_Ga–Si_Ga(0)", "charge": 0, "series": ["Core-level shifts of Mg in zinc-blende GaP", "Core-level shifts of Si in zinc-blende GaP", "Core-level shifts of the host's atoms around a guest on a site of Ga next to Si on a site of Ga in zinc-blende GaP"], "method": "Every value is calculated by DFT, and not measured, in the plane-wave PAW program VASP 6.6.1. The cell has 216 sites, on a lattice from r²SCAN in our DFT code, with one mean-value k-point, a cutoff of 410 eV, a finer grid for the density than usual and the PAW files Ga_GW, Mg_GW, P_GW and Si_GW. The start is the lowest state of this charge in an earlier search of many sites, shapes and spins, in r²SCAN and HSE06. Its relaxation is in the meta-GGA r²SCAN, as a closed shell. That state's bonds, charges and core levels are used to choose at most three atoms, within 5.5 Å of the defect. On that structure, r²SCAN, the screened hybrid HSE06 and the GGA PBEsol give each one's binding energy as the difference of two total energies (ΔSCF), without and with a whole core hole. Its electron leaves the cell, the valence electrons relax, and the atoms and the other core electrons are held. The hole has no spin, and there is no spin–orbit coupling. Such an energy holds a constant of the PAW file, so only its shift is given, from a reference in the same supercell. Our own code aligns each cell with the perfect one by its far atoms' core levels, and takes out the potential of a charged defect's images, as Kumagai and Oba's point charges (Phys. Rev. B 89, 195205) in the crystal's calculated static permittivity. Bader charges are from critic2, with the smooth valence density summed in the whole density's basins, so they can differ from all-electron ones. The warm-ups start from neutral atoms' density, which in a charged cell draws a harmless warning from VASP's mixer (BRMIX).", "definitions": "A positive shift is to a higher binding energy. It's that between two peaks of one sample, with one Fermi level, in the limit of few defects. A defect that moves the Fermi level also moves all the peaks together, which isn't counted. A charged defect's own potential is counted, with no screening by free carriers or by a nearby defect of the other sign. The initial-state part is from the Kohn–Sham core level in the ground state, and the screening part is the rest, which is negative where the electrons screen the hole better than at the reference. The final state is the one that an SCF with a closed shell reached, and there are no satellites, widths or intensities. Few atoms lie beside a dilute defect, so a shift doesn't show that its peak could be seen. A small v is a vacancy.", "lab_check": "This method missed its lab check, whose mark was a mean miss of 25%. On 36 shifts of a host's atom with one or two known bonds changed, r²SCAN's mean miss was 0.63 eV, or 56% of the measured shifts' mean size (59% in HSE06 and 52% in PBEsol). Of the 34 that were measured at 0.3 eV or more, it gave 33 the right sign and 1 almost no shift, but it gave the smaller shift of Si–H in silicon the wrong sign. All are lines of O, C, Si, Ge or As, so no metal's line was checked, and none was measured at a lone defect in a bulk crystal. They are of the same bond at a surface, at an interface or in a film, where its strain, screening and charge differ. Our shift was too large in 13 of the 14 where our defect was charged (mostly O–H), and too small in 15 of the 22 where it was neutral. On 6 shifts between two forms of a guest, mostly in heavily doped or implanted samples, r²SCAN's mean miss was 2.55 eV (89%), with every sign right. Most of that miss is from two shifts in SiO₂ between forms of opposite charge, which it made about 2.5 times too large.", "known_error": "In our tests in r²SCAN, a cell about twice as large moved 35 shifts at 16 charged defects by a mean 0.02 eV (1.5% of their mean size) and at most 0.08, and 12 shifts at 6 neutral ones by a mean 0.04 eV (6%) and at most 0.15, at a deep defect in silicon. A cutoff of 600 eV with harder PAW files for the light elements moved 20 shifts by a mean 0.01 eV (0.7%). Like atoms' core levels in the perfect cells differ by up to 0.04 eV, and mostly by under 0.01, so a shift of under 0.1 eV means little. Searching 61 defects again, with three times the random moves, found a lower state at 7 of their 183 stable charges (4%).", "notes": ["With one k-point, atoms that should be alike beside a deep defect in silicon can differ in their places and shifts, and the most shifted of them is the one given. This host has shown the same error.", "In our test on one pair of gas molecules, the frozen core of this PAW file for Mg made the Mg 2p shift 13% larger than all-electron ΔSCF's in PySCF.", "In our tests on a few gas molecules, the frozen core of this PAW file for Si made Si 2p shifts about 10% larger than all-electron ΔSCF's in PySCF with bonds to F or Cl, and about 20% with bonds to O.", "In our tests on a few gas molecules, the frozen core of this PAW file for P made P 2p shifts about 8% larger than all-electron ΔSCF's in PySCF."], "lines": [{"line": "Mg 2p", "atom": "Mg1", "which": "the defect's own Mg", "neighbours_in_r²SCAN": "4 P at 2.45 to 2.50 Å", "Bader_charge_in_r²SCAN_e": 1.55, "against": "the line of Mg_Ga(-1) in the same crystal", "shift_eV": {"r²SCAN": 0.38, "HSE06": 0.38, "PBEsol": 0.36}, "agreement_between_methods": "The three methods agree on the sign. They span 0.02 eV, or 5% of their mean size.", "parts_in_r²SCAN_eV": {"initial_state": 0.37, "screening": 0.01}, "alignment_and_images_included_in_r²SCAN_eV": 0.21, "reference_sites_in_r²SCAN": [{"neighbours": "4 P at 2.46 Å", "Bader_charge_e": 1.55}]}, {"line": "Si 2p", "atom": "Si2", "which": "the defect's own Si", "neighbours_in_r²SCAN": "4 P at 2.24 to 2.29 Å", "Bader_charge_in_r²SCAN_e": 1.97, "against": "the line of Si_Ga(+1) in the same crystal", "shift_eV": {"r²SCAN": -0.33, "HSE06": -0.34, "PBEsol": -0.32}, "agreement_between_methods": "The three methods agree on the sign. They span 0.02 eV, or 6% of their mean size.", "parts_in_r²SCAN_eV": {"initial_state": -0.35, "screening": 0.02}, "alignment_and_images_included_in_r²SCAN_eV": -0.22, "reference_sites_in_r²SCAN": [{"neighbours": "4 P at 2.28 Å", "Bader_charge_e": 1.95}]}, {"line": "P 2p", "atom": "P3", "which": "the P whose bonds the defect changes most, or one of several such, which is on or near a site of its own, 2.2 Å from the nearest part of the defect", "neighbours_in_r²SCAN": "1 Si at 2.24 Å, 2 Ga at 2.37 Å and 1 Mg at 2.50 Å", "Bader_charge_in_r²SCAN_e": -1.3, "against": "the line of P in the perfect crystal", "shift_eV": {"r²SCAN": -0.05, "HSE06": -0.04, "PBEsol": -0.06}, "agreement_between_methods": "The three methods agree that it's within 0.1 eV of zero. They span 0.02 eV.", "parts_in_r²SCAN_eV": {"initial_state": -0.17, "screening": 0.12}, "alignment_and_images_included_in_r²SCAN_eV": -0.01, "reference_sites_in_r²SCAN": [{"neighbours": "4 Ga at 2.36 Å", "Bader_charge_e": -0.8}]}], "structure_in_r²SCAN": {"shape": "One Mg lies on a 4-fold site of Ga, with 4 P at 2.45 to 2.50 Å. One Si lies on a 4-fold site of Ga, with 4 P at 2.24 to 2.29 Å. Those two atoms are 3.88 Å apart.", "largest_force_eV_per_Å": 0.03, "triplet_above_the_closed_shell_at_this_structure_and_k_point_eV": 2.11, "nearest_and_most_shifted_atoms": {"columns": "atom, x, y and z (Å from the defect's middle), Bader charge (e), and initial-state shift (eV; Ga 2p, Mg 2p, P 2p and Si 2p) from its own site in the perfect crystal, or for one of the defect's own atoms from its reference. The initial-state shifts of Ga are rough here, with the d shell frozen, which has moved them by up to 0.6 eV, or more than their size", "rows": ["Mg1 0.018 -1.372 1.371 +1.55 +0.37", "Si2 -0.018 1.372 -1.371 +1.97 -0.35", "P3 -1.356 0.102 -0.102 -1.30 -0.17", "P4 -1.308 2.697 -2.697 -1.04 +0.43", "P5 1.322 2.664 -0.038 -1.03 +0.43", "P6 1.322 0.038 -2.664 -1.03 +0.43", "P7 1.420 -2.802 -0.040 -1.04 -0.68", "P8 1.419 0.040 2.802 -1.04 -0.68", "P9 -1.412 -2.784 2.784 -1.05 -0.70", "Ga10 -2.717 4.077 -1.328 +0.80 +0.18", "Ga11 -2.717 1.328 -4.077 +0.80 +0.18", "Ga12 2.736 -1.398 -1.329 +0.80 +0.02", "Ga13 2.736 1.329 1.398 +0.80 +0.02", "Ga14 -2.717 1.390 1.351 +0.80 +0.07", "Ga15 -2.717 -1.351 -1.390 +0.80 +0.07", "Ga16 0.035 4.090 -4.090 +0.80 +0.13"]}, "references": {"Mg_Ga(-1)": "One Mg lies on a 4-fold site of Ga, with 4 P at 2.46 Å.", "Si_Ga(+1)": "One Si lies on a 4-fold site of Ga, with 4 P at 2.28 Å."}, "primitive_cell_Å": ["2.7260 -2.7260 0.0000", "-2.7260 0.0000 -2.7260", "2.7260 2.7260 0.0000"], "supercell_matrix": [[-3, -6, -3], [-3, 0, 3], [-3, 0, -3]], "nearest_image_Å": 16.4}, "run_times": ["r²SCAN relaxation in VASP, with core levels and a triplet's single point, 3 runs (216 atoms): 640 to 1,134 s each on 16 vCPUs (AMD EPYC).", "r²SCAN relaxation of the perfect cell in VASP, with core levels (216 atoms): 505 s on 16 vCPUs (AMD EPYC).", "r²SCAN single point in VASP, and its Bader charges in critic2, 4 runs (216 atoms): 773 to 892 s each on 16 vCPUs (AMD EPYC, Intel Xeon).", "r²SCAN single points without a core hole and with each, in VASP, from a semilocal warm-up, 4 runs (216 atoms): 912 to 1,493 s each on 16 vCPUs (AMD EPYC, Intel Xeon).", "HSE06 single point without a core hole, in VASP, from a semilocal warm-up, 4 runs (216 atoms): 1,458 to 2,306 s each on 16 vCPUs (AMD EPYC).", "HSE06 single point with a core hole, in VASP, from a semilocal warm-up, 6 runs (216 atoms): 1,297 to 2,580 s each on 16 vCPUs (AMD EPYC, Intel Xeon).", "PBEsol single points without a core hole and with each, in VASP, from a semilocal warm-up, 4 runs (216 atoms): 450 to 991 s each on 16 vCPUs (AMD EPYC).", "PBEsol single point without a core hole, in VASP, from a semilocal warm-up (216 atoms): 176 s on 16 vCPUs (Intel Xeon)."]}